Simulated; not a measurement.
{"formula": "ZnSbF5", "space_group": "P2_1/c", "property": "dielectric response", "method": {"name": "r²SCAN perturbation theory, at 0 K", "program": "dft", "known_error": "In our tests against measurements, in r²SCAN, electronic permittivities of main-group and closed-shell compounds were typically 4% too high (65 crystals), and static ones under 20 were 4% off (85, mostly measured at room temperature)."}, "notes": ["The indices and the reflectance, at normal incidence, hold well below the gap and above the vibrations, and the polarisability is by Clausius and Mossotti's relation. A single permittivity is a mean over directions, and the single index and the reflectance follow from the mean electronic permittivity. The principal indices are listed lowest first, and the birefringence is their spread.", "Tensors have x along a and y in the plane of a and b, and a Born tensor is that of the atom at its site's listed position, with a row for each direction of the field. An element's sites are numbered in the structure's order.", "The listed frequencies are harmonic, at Γ and transverse, with each degenerate set given once. Stability away from Γ wasn't calculated.", "The values leave out spin–orbit coupling.", "The remaining notes are on the crystal's structure and ground state.", "The gap of a halide in r²SCAN is typically 25 to 35% too narrow, by our tests."], "caution": "The crystal's structure or ground state is in some doubt; see the notes after the results.", "structure": {"cell": {"a": 5.619, "b": 9.998, "c": 8.173, "beta": 121.73}, "sites": [["Zn", "4e", 0.0369, 0.0218, 0.3116], ["Sb", "4e", 0.4487, 0.7246, 0.6708], ["F", "4e", 0.1335, 0.6063, 0.039], ["F", "4e", 0.1982, 0.6799, 0.3926], ["F", "4e", 0.2088, 0.5679, 0.6816], ["F", "4e", 0.3111, 0.0825, 0.8497], ["F", "4e", 0.3515, 0.1484, 0.442]], "relaxed_in": "r²SCAN", "starting_structure": "a calculated one from the Alexandria database"}, "values": {"static_permittivity": 10.6, "electronic_permittivity": 2.71, "ionic_permittivity": 7.9, "refractive_index": 1.65, "principal_refractive_indices": [1.611, 1.66, 1.671], "birefringence": 0.059, "reflectance_below_the_gap": 0.06, "electronic_polarisability_Å3_per_formula_unit": 8.48, "static_permittivity_tensor": [[10.6, 0, -1.15], [0, 12.2, 0], [-1.15, 0, 9.01]], "electronic_permittivity_tensor": [[2.78, 0, -0.05], [0, 2.76, 0], [-0.05, 0, 2.61]], "born_charges_e": [{"site": "Zn", "mean": 2.55, "tensor": [[2.69, 0.07, 0.12], [0.02, 2.63, 0.25], [0.01, -0.09, 2.33]]}, {"site": "Sb", "mean": 3.9, "tensor": [[4.04, 0.03, -0.48], [0.07, 4.14, -0.35], [-0.34, -0.66, 3.52]]}, {"site": "F1", "mean": -1.37, "tensor": [[-1.26, -0.62, -0.18], [-0.57, -1.61, -0.51], [-0.05, -0.51, -1.24]]}, {"site": "F2", "mean": -1.24, "tensor": [[-0.83, -0.11, 0.01], [-0.15, -0.92, -0.39], [-0.06, -0.46, -1.97]]}, {"site": "F3", "mean": -1.26, "tensor": [[-1.55, -0.98, 0.2], [-0.87, -1.53, 0.11], [0.3, 0.26, -0.7]]}, {"site": "F4", "mean": -1.2, "tensor": [[-1.51, -0.96, -0.06], [-0.84, -1.42, -0.01], [-0.19, -0.18, -0.66]]}, {"site": "F5", "mean": -1.38, "tensor": [[-1.57, -0.74, 0.39], [-0.78, -1.29, 0.02], [0.33, 0.01, -1.27]]}], "infrared_active_frequencies_cm-1": [46, 59, 80, 89, 106, 107, 137, 138, 144, 151, 157, 160, 179, 179, 188, 195, 206, 211, 216, 220, 225, 238, 243, 259, 275, 285, 302, 307, 330, 330, 354, 388, 413, 430, 486, 495, 520, 549], "permittivity_that_each_adds": [0.14, 0.11, 0.0, 0.4, 0.2, 0.1, 0.08, 0.25, 0.01, 0.13, 0.74, 0.33, 0.15, 0.01, 0.89, 1.19, 0.22, 0.3, 0.08, 0.1, 0.36, 0.17, 0.28, 0.17, 0.27, 0.16, 0.13, 0.03, 0.01, 0.13, 0.05, 0.15, 0.32, 0.03, 0.09, 0.01, 0.08, 0.01], "other_optical_frequencies_cm-1": [41, 58, 62, 72, 73, 78, 87, 94, 102, 119, 124, 130, 133, 141, 154, 158, 161, 175, 186, 195, 199, 211, 220, 230, 236, 243, 260, 276, 285, 296, 315, 316, 321, 358, 375, 396, 407, 418, 431, 443, 473, 541, 567], "highest_polar_longitudinal_frequency_cm-1": 571}, "ground_state": {"method": "r²SCAN", "program": "dft", "energy_above_hull_meV_per_atom": 35, "magnetic_order": "none"}, "notes_on_the_results": {"notes": ["Of the 7.90 that the ions add to the mean permittivity, 1.19 comes from the vibration at 195 cm⁻¹ (kinetic energy 85% F), 0.89 from that at 188 cm⁻¹ (61% F and 30% Zn) and 0.74 from that at 157 cm⁻¹ (61% F and 36% Sb). The lowest vibration that adds 0.1 or more is at 46 cm⁻¹ (64% F, 26% Sb and 10% Zn), and adds 0.14. The polar vibrations' mean frequency, weighted by what each adds and taken over inverse squares, is 150 cm⁻¹.", "The lowest optical vibration's kinetic energy is 98% F, and the highest one's 89% F and 11% Sb.", "The structure's symmetry forbids piezoelectricity.", "The remaining notes are on the crystal's structure and ground state.", "Learned potentials relaxed some other structures of this formula and put them higher, and DFT didn't calculate them, so one may still be lower."]}, "run_times": {"this_property": ["r²SCAN DFPT Γ-point phonons, permittivity and Born charges with their ground state (28 atoms, 24 k-points, further k-points of its own for the field's response): 2.4 min on 16 vCPUs (Intel Xeon)."]}}